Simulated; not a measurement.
{"property": "how strain changes a point defect's energies", "host": "zinc-blende CdTe", "formula": "CdTe", "defect": "I on a site of Te paired with a vacancy of Cd", "symbol": "I_Te–v_Cd", "method": "Plane-wave PAW DFT, in a supercell of 256 sites with one k-point away from Γ, Gaussian smearing of 0.01 eV and no symmetry, at 0 K and without vibrations, dispersion or spin–orbit coupling. Each charge starts from its own lowest site, structure and spin, which a search of many sites, rebonded shapes and random moves had found in r²SCAN and HSE06, without strain and with an older build. Other low shapes or spins were tried again here, and any that came lower was taken. HSE06 relaxed the atoms to 0.005 eV/Å without strain, and to 0.01 at each strain of the series. DD-r²SCAN and r²SCAN each moved the atoms again, without strain. Each method has its own lattice and elastic constants, and its cutoff's middle is 390 eV in HSE06, 450 eV in DD-r²SCAN and 450 eV in r²SCAN. DD-r²SCAN is a dielectric-dependent global hybrid on r²SCAN, whose 13.3% of exact exchange is the inverse of r²SCAN's optical permittivity. Each relaxed cell was searched for lower electronic states. A strained one starts from the unstrained structure and magnetic order, so another form may come lower under strain. Dipoles come from the stress less the perfect supercell's, averaged over the defect's own symmetry. Charged formation energies have Kumagai and Oba's correction, with r²SCAN's static permittivity and its slope in the strain. Their dipoles take the band edge's own slope, in place of the program's estimated offset.", "known_error": "Against measurements, and as a share of their mean size, HSE06 missed the volumes of 12 dopants in Si, Ge, GaAs and diamond by 20% on average, the pressure shifts of 16 levels in Si, Ge, GaAs and InP by 19%, and the traceless dipoles of 6 defects in Si and diamond by 26%, with every clear sign right. Most of those levels' shifts are largely the band's own. No other host was checked, and so no oxide or nitride.", "definitions": "Strain and stress are positive in tension. The conventional cell's a lies along x and its b in the plane of x and y, and tensors are listed as xx, yy, zz, yz, xz and xy. The elastic dipole is minus the formation energy's slope in the strain, with the atoms' chemical potentials fixed. The relaxation volume is that energy's slope in the pressure, where 1 Å³ is 6.24 meV/GPa. It's the crystal's change of volume at a fixed number of sites. An atom's listed neighbours are only its nearest, and may leave out bonds that are over about a tenth longer. So these volumes and the series leave out the new site that a vacancy's atom may take elsewhere, which its formation volume and enthalpy would include. A charged defect's values depend on where its electrons go, and have the Fermi level tied to the valence band's top unless they name the conduction band. Where a strain splits either edge, dipoles and slopes take its mean, while the series takes the highest valence state and the lowest conduction one. Under biaxial strain the crystal is a film on the named plane with a free face, and under uniaxial stress a bar along the named direction with free sides, both by linear elasticity. Slopes are for the printed orientation under each equivalent plane or direction. The series takes at each sign the one that lowers the energy most, as if the defect could turn. Each charge is oriented and turned by itself, so the difference of two charges' printed slopes needn't be a level's.", "notes": [], "host_crystal": {"space_group": "F-43m", "a_b_c_Å": {"HSE06": [6.564, 6.564, 6.564], "DD-r²SCAN": [6.542, 6.542, 6.542], "r²SCAN": [6.557, 6.557, 6.557]}, "volume_per_atom_Å3": {"HSE06": 35.35, "DD-r²SCAN": 34.99, "r²SCAN": 35.25}, "bulk_modulus_GPa": {"HSE06": 40, "DD-r²SCAN": 42, "r²SCAN": 40}, "elastic_constants_in_HSE06_GPa": {"C11": 52, "C12": 33, "C44": 20}, "band_gap_eV": {"HSE06": 1.5, "DD-r²SCAN": 1.83, "r²SCAN": 1.17}, "gap_under_pressure_meV_per_GPa": {"HSE06": 86.0, "DD-r²SCAN": 83.7, "r²SCAN": 79.7}, "dipole_to_add_per_unit_charge_for_the_conduction_band_in_HSE06_eV": [3.4, 3.4, 3.4, 0.0, 0.0, 0.0]}, "states": [{"charge": 1, "net_spin_μB": 0, "structure_in_HSE06": {"point_group_within_0.04_Å": "m", "in_words": "One I has 3 Cd at 2.97 to 3.00 Å, and lies on a site of Te, which in the perfect crystal has 4 neighbours at a mean 2.84 Å. A site of Cd, which in the perfect crystal has 4 neighbours at a mean 2.84 Å, is empty, with 2 Te at 2.21 Å, 1 Te at 2.59 Å and 1 I at 2.92 Å from its middle. The host's other largest moves are Te by 0.93 Å, Te by 0.93 Å, Cd by 0.63 Å and Cd by 0.63 Å.", "nearest_atoms_Å": ["I -0.85 -0.84 -0.84", "Te 2.57 1.82 -0.15", "Te 2.57 -0.15 1.82", "Te -0.66 2.32 2.32", "Cd -2.60 0.91 -2.49", "Cd -2.60 -2.49 0.91", "Cd 0.92 -2.55 -2.55", "Cd 0.43 4.48 -2.75", "Cd 0.43 -2.75 4.48"]}, "Bader_charges_and_volumes_in_HSE06": "I -0.47 e and 50.7 Å³; the perfect host's Cd +0.63 e and 24.9 Å³; the perfect host's Te -0.63 e and 45.7 Å³", "elastic_dipole_eV": {"HSE06": [4.3, 0.9, 0.9, 1.7, 0.0, 0.0], "DD-r²SCAN": [3.7, 0.2, 0.2, 2.0, -0.1, -0.1], "r²SCAN": [3.3, 0.0, 0.0, 2.0, -0.1, -0.1]}, "relaxation_volume_Å3": {"HSE06": 8.3, "DD-r²SCAN": 5.3, "r²SCAN": 4.2}, "relaxation_volume_with_the_Fermi_level_at_the_conduction_band_Å3": {"HSE06": 22.1, "DD-r²SCAN": 18.8, "r²SCAN": 17.0}, "slopes_of_the_formation_energy": {"meV_per_%_of_biaxial_strain": {"(0 0 1), (0 1 0)": {"HSE06": -40, "DD-r²SCAN": -36, "r²SCAN": -33}, "(1 0 0)": {"HSE06": 37, "DD-r²SCAN": 45, "r²SCAN": 45}}, "meV_per_%_of_strain_under_uniaxial_stress": {"[1 1 0], [1 -1 0], [1 0 -1], [1 0 1]": {"HSE06": -20, "DD-r²SCAN": -18, "r²SCAN": -17}, "[0 1 1]": {"HSE06": 1, "DD-r²SCAN": 2, "r²SCAN": 3}, "[0 1 -1]": {"HSE06": 35, "DD-r²SCAN": 42, "r²SCAN": 42}}}}, {"charge": -1, "net_spin_μB": 0, "structure_in_HSE06": {"point_group_within_0.04_Å": "3m", "in_words": "One I has 3 Cd at 2.98 Å, and lies on a site of Te, which in the perfect crystal has 4 neighbours at a mean 2.84 Å. A site of Cd, which in the perfect crystal has 4 neighbours at a mean 2.84 Å, is empty, with 3 Te at 2.56 Å and 1 I at 2.90 Å from its middle.", "nearest_atoms_Å": ["I 0.84 -0.84 0.84", "Te -2.32 2.32 0.64", "Te -2.32 -0.64 -2.32", "Te 0.64 2.32 -2.32", "Cd 2.53 -2.53 -0.94", "Cd -0.94 -2.53 2.53", "Cd 2.53 0.94 2.53"]}, "Bader_charges_and_volumes_in_HSE06": "I -0.47 e and 50.7 Å³", "elastic_dipole_eV": {"HSE06": [-4.6, -4.6, -4.6, -0.1, 0.1, -0.1], "DD-r²SCAN": [-5.2, -5.2, -5.2, -0.1, 0.1, -0.1], "r²SCAN": [-5.3, -5.3, -5.3, -0.1, 0.1, -0.1]}, "relaxation_volume_Å3": {"HSE06": -18.6, "DD-r²SCAN": -20.0, "r²SCAN": -21.1}, "relaxation_volume_with_the_Fermi_level_at_the_conduction_band_Å3": {"HSE06": -32.4, "DD-r²SCAN": -33.4, "r²SCAN": -33.9}, "slopes_of_the_formation_energy": {"meV_per_%_of_biaxial_strain": {"(0 0 1), (0 1 0), (1 0 0)": {"HSE06": 32, "DD-r²SCAN": 34, "r²SCAN": 35}}, "meV_per_%_of_strain_under_uniaxial_stress": {"[1 1 0], [1 0 -1], [0 1 1]": {"HSE06": 17, "DD-r²SCAN": 18, "r²SCAN": 18}, "[1 -1 0], [0 1 -1], [1 0 1]": {"HSE06": 15, "DD-r²SCAN": 16, "r²SCAN": 16}}}}], "levels": [{"transition": "(+1/-1)", "notes": ["In r²SCAN it lies outside the gap."], "above_the_valence_band_eV": {"HSE06": 0.32, "DD-r²SCAN": 0.32, "r²SCAN": 0.0}, "growth_of_its_distance_from_the_valence_band_meV_per_GPa": {"HSE06": -84, "DD-r²SCAN": -79, "r²SCAN": -79}, "growth_of_its_distance_from_the_conduction_band_meV_per_GPa": {"HSE06": 170, "DD-r²SCAN": 163, "r²SCAN": 159}}], "agreement_of_the_methods": "Each of the defect's volumes and slopes has 3 methods. Of the 13 that aren't close to zero, they agree on every sign, and their range is a median 12% of the largest size. They agree on the order of the charges' volumes.", "series_in_HSE06": {"hydrostatic_pressure": {"volume_change_%": [-1.5, 0.0, 1.5], "pressure_GPa": [0.61, 0.0, -0.57], "band_gap_eV": [1.552, 1.501, 1.45], "charge_+1": {"change_in_formation_energy_meV": [22, 0, -41], "the_same_at_the_conduction_band_meV": [73, 0, -92], "mean_distance_from_I_to_its_3_nearest_Cd_Å": [2.965, 2.982, 2.999], "mean_distance_from_an_empty_site_of_Cd_to_its_neighbours_Å": [2.436, 2.483, 2.533]}, "charge_-1": {"change_in_formation_energy_meV": [-80, 0, 59], "mean_distance_from_I_to_its_3_nearest_Cd_Å": [2.964, 2.98, 2.997], "mean_distance_from_an_empty_site_of_Cd_to_its_neighbours_Å": [2.596, 2.65, 2.708]}, "(+1/-1)_above_the_valence_band_eV": [0.272, 0.323, 0.373]}, "biaxial_strain_on_(0 0 1)_unless_another_is_named": {"strain_%": [-2.0, -1.0, 0.0, 1.0, 2.0], "stress_GPa": [-0.88, -0.43, 0.0, 0.41, 0.79], "volume_change_per_unit_strain": 0.7, "band_gap_eV": [1.487, 1.497, 1.501, 1.427, 1.356], "rise_of_the_valence_top_beyond_its_mean_slope_meV": [56, 27, 0, 48, 92], "what_spin–orbit_coupling_would_add_to_that_rise_meV": [2, 1, 0, -23, -43], "charge_+1": {"plane": ["(1 0 0)", "(1 0 0)", null, "(0 0 1)", "(0 0 1)"], "change_in_formation_energy_meV": [-47, -17, 0, 2, -11], "the_same_at_the_conduction_band_meV": [-61, -20, 0, -72, -156], "mean_distance_from_I_to_its_3_nearest_Cd_Å": [2.968, 2.975, 2.982, 2.99, 2.999], "mean_distance_from_an_empty_site_of_Cd_to_its_neighbours_Å": [2.469, 2.476, 2.483, 2.516, 2.55]}, "charge_-1": {"change_in_formation_energy_meV": [-141, -64, 0, -21, -47], "mean_distance_from_I_to_its_3_nearest_Cd_Å": [2.966, 2.975, 2.98, 2.986, 2.996], "mean_distance_from_an_empty_site_of_Cd_to_its_neighbours_Å": [2.602, 2.625, 2.65, 2.681, 2.711]}, "(+1/-1)_above_the_valence_band_eV": [0.276, 0.299, 0.323, 0.312, 0.305]}, "uniaxial_stress_along_[1 1 0]_unless_another_is_named": {"strain_%": [-1.0, 0.0, 1.0], "stress_GPa": [-0.42, 0.0, 0.41], "volume_change_per_unit_strain": 0.35, "band_gap_eV": [1.472, 1.501, 1.464], "rise_of_the_valence_top_beyond_its_mean_slope_meV": [40, 0, 24], "what_spin–orbit_coupling_would_add_to_that_rise_meV": [-18, 0, -5], "charge_+1": {"direction": ["[0 1 -1]", null, "[1 -1 0]"], "change_in_formation_energy_meV": [0, 0, -1], "the_same_at_the_conduction_band_meV": [-28, 0, -37], "mean_distance_from_I_to_its_3_nearest_Cd_Å": [2.977, 2.982, 2.988], "mean_distance_from_an_empty_site_of_Cd_to_its_neighbours_Å": [2.488, 2.483, 2.5]}, "charge_-1": {"direction": ["[1 1 0]", null, "[1 -1 0]"], "change_in_formation_energy_meV": [-59, 0, -11], "mean_distance_from_I_to_its_3_nearest_Cd_Å": [2.976, 2.98, 2.982], "mean_distance_from_an_empty_site_of_Cd_to_its_neighbours_Å": [2.639, 2.65, 2.665]}, "(+1/-1)_above_the_valence_band_eV": [0.293, 0.323, 0.318]}}, "run_times": ["r²SCAN relaxation and search for lower states of the perfect supercell, in the DFT code (256 atoms): 874 s on 32 vCPUs (Intel Xeon).", "r²SCAN relaxation, in the DFT code, 2 runs (255 atoms): 355 to 460 s each on 32 vCPUs (AMD EPYC 9755).", "HSE06 relaxation and search for lower states of the perfect supercell, in the DFT code (256 atoms): 171 s on one H100.", "HSE06 relaxation and search for lower states, in the DFT code, 2 runs (255 atoms): 183 to 190 s each on one H100.", "HSE06 relaxations and searches for lower states under strain of the perfect supercell, in the DFT code, 6 runs (256 atoms): 313 to 651 s each on one H100.", "HSE06 relaxations and searches for lower states under strain, in the DFT code, 2 runs (255 atoms): 1,324 to 1,369 s each on one H100.", "DD-r²SCAN relaxation and search for lower states of the perfect supercell, in the DFT code (256 atoms): 246 s on one H100.", "DD-r²SCAN relaxation and search for lower states, in the DFT code, 2 runs (255 atoms): 272 to 277 s each on one H100.", "r²SCAN relaxation and search for lower states, in the DFT code, 2 runs (255 atoms): 736 to 1,066 s each on 32 vCPUs (AMD EPYC 9755, Intel Xeon 6975P-C)."]}